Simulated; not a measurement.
{"formula": "Ba3Pd2Ga3", "space_group": "Cmcm", "property": "Bader charges", "method": {"name": "r²SCAN, with Bader's analysis of the density", "program": "our DFT code", "known_error": "In our tests on over 100 crystals, our DFT code's and VASP's mean charges of an element differed by 0.01 e in the median, and by about 0.3 e at most, in perchlorates, where our DFT code's match a calculation with all the electrons."}, "notes": ["Sites are numbered by element in the order of the structure's list, and are given only where an element's atoms differ by 0.05 e or more.", "A Bader charge is not an oxidation state: in a salt it's usually smaller, and in an alloy it also counts how the atoms share the space.", "Our own script averages the atoms' charges, and gives any maximum of the density on a bond between two like atoms of a non-metal or metalloid to those atoms.", "Electrons between the atoms, as in an electride, count as an atom's unless the density has a maximum there."], "values": {"mean_charges_e": {"Ba": 1.13, "Pd": -1.07, "Ga": -0.42}, "charges_of_unlike_sites_e": {"Ga1": -0.82, "Ga2": -0.21}, "mean_basin_volumes_Å3": {"Ba": 29.5, "Pd": 26.5, "Ga": 26.8}}, "structure": {"cell": {"a": 4.341, "b": 12.228, "c": 16.73}, "sites": [["Ba", "4c", 0, 0.1539, 0.25], ["Ba", "8f", 0, 0.4492, 0.1031], ["Pd", "8f", 0, 0.261, 0.61], ["Ga", "4c", 0, 0.8529, 0.25], ["Ga", "8f", 0, 0.1819, 0.0351]], "relaxed_in": "r²SCAN", "starting_structure": "a calculated one from the Alexandria database"}, "ground_state": {"method": "r²SCAN", "program": "our DFT code", "energy_above_hull_meV_per_atom": 67, "magnetic_order": "none"}, "run_times": {"this_property": ["Our DFT code, r²SCAN single point with Bader charges (16 atoms, 192 k-points): 14 s on 16 vCPUs (AMD EPYC)."]}}